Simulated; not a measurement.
{"formula": "AgZn2F6", "space_group": "P4_2/mnm", "property": "electric field gradients and quadrupole couplings", "method": {"name": "r²SCAN", "program": "dft", "known_error": "In our tests on 74 crystals, none a known magnet or with a U, 83 quadrupole couplings lay typically 10% from the measured ones, but small ones can be far off, and in four salts with nearly degenerate d orbitals Fe's Mössbauer splittings were mostly 1.6 to 3 times too large."}, "notes": ["The gradients are for atoms at rest. Vzz is the tensor's principal value of largest size. A coupling is the size of eQVzz/h, for the isotope's tabulated quadrupole moment Q (Stone, IAEA, INDC(NDS)-0833, 2021). A site's number counts its element's sites in the structure's order.", "The gradients are those of the magnetic state, whose order, uneven filling of the orbitals or slight distortion can give a site a gradient or an asymmetry that the structure's symmetry forbids. Where it makes a site's atoms differ, the largest is given. An NQR line leaves out the hyperfine field of that order, which would split it.", "The remaining notes are on the crystal's structure and ground state.", "r²SCAN can choose the wrong magnetic order, or give one to a crystal that really has none."], "caution": "Some of these results are doubtful; see the notes after them.", "values": {"sites": {"Ag": {"Vzz_1e21_V_per_m2": 25.3, "asymmetry": 0.21}, "Zn": {"Vzz_1e21_V_per_m2": -4.09, "asymmetry": 0.53, "Vzz_axis": "at right angles to c (towards a neighbouring F)", "isotope": "67Zn", "quadrupole_coupling_size_MHz": 12.1, "highest_NQR_line_MHz": 3.45}, "F1": {"Vzz_1e21_V_per_m2": 10.5, "asymmetry": 0.96}, "F2": {"Vzz_1e21_V_per_m2": -8.85, "asymmetry": 0.68}}}, "structure": {"cell": {"a": 4.739, "c": 9.983}, "sites": [["Ag", "2a", 0, 0, 0], ["Zn", "4e", 0, 0, 0.3303], ["F", "4f", 0.3118, 0.3118, 0], ["F", "8j", 0.2925, 0.2925, 0.3192]], "relaxed_in": "r²SCAN", "starting_structure": "a calculated one from the Alexandria database"}, "ground_state": {"method": "r²SCAN", "program": "dft", "energy_above_hull_meV_per_atom": 38, "magnetic_order": "antiferromagnetic"}, "notes_on_the_results": {"notes": ["Where the asymmetry is near 1, Vzz's sign and axis say little.", "The remaining notes are on the crystal's structure and ground state.", "Without a U, the gap in r²SCAN of a compound with moments on an open d shell can be several times too narrow."]}, "run_times": {"this_property": ["r²SCAN single point with electric field gradients (36 atoms, 96 k-points, spin-polarised): 52 s on 16 vCPUs (AMD EPYC)."]}}